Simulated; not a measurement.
{"formula": "La6HgGe2S14", "space_group": "P3", "property": "relaxed structure and formation energy", "method": {"name": "r²SCAN", "program": "dft", "known_error": "On compounds other than oxides and halides in our tests, it missed measured formation enthalpies by 0.06 eV per atom and volumes by 1.6% on average. Its competing phases and elements may have used any of our builds. Put on one zero, their energies agreed within 0.13 meV per atom in nine of ten, but about one magnetic run in fifty ended in another state."}, "notes": ["A learned potential took the relaxation's first steps, and DFT finished it. No distortion of lower symmetry was looked for, except any that an order of spins or orbitals brings, so the crystal may be unstable against one.", "The values with spin–orbit coupling rest on a further run, with no atom moved. All the others leave it out.", "The hull is built from a list of measured and predicted phases of these elements, in the same method. Most of those were relaxed by a learned potential and then loosely by DFT, which in a few left the potential's cell as it was.", "A label such as La1 counts that element's sites, in the structure's order.", "Our list of phases has no other structure of this formula, so none was compared.", "The gap in r²SCAN is typically 20 to 30% too narrow, by our tests."], "values": {"formation_energy_eV_per_atom": -1.813, "energy_above_hull_meV_per_atom": 0, "cohesive_energy_eV_per_atom": 4.99, "band_gap_eV": 2.12, "gap_is_direct": false, "least_direct_gap_eV": 2.17, "density_g_per_cm3": 4.9, "volume_Å3_per_atom": 23.99, "magnetic_order": "none", "formation_energy_with_spin_orbit_eV_per_atom": -1.813, "band_gap_with_spin_orbit_eV": 2.11, "least_direct_gap_with_spin_orbit_eV": 2.16, "dimensions_of_bonding": 3, "is_polar": true, "nearest_neighbours_Å": {"Ge–S": 2.18, "Hg–S": 2.69, "La–S": 2.9}, "neighbours": {"La1 and La2": "8 S at 2.90 to 3.17 Å", "Hg": "6 S (3 at 2.69 and 3 at 2.83 Å) [HgS₆ octahedron, angles 84 to 99°]", "Ge1 and Ge2": "4 S at 2.18 to 2.23 Å [GeS₄ tetrahedron, angles 105 to 113°]", "S1, S2, S4 and S6": "1 Ge at 2.18 to 2.23 Å and 3 La at 2.93 to 3.12 Å", "S3 and S5": "1 Hg at 2.69 to 2.83 Å and 4 La at 2.90 to 3.17 Å"}, "shortest_distances_of_other_pairs_Å": {"La–Hg": 3.58, "La–Ge": 3.74}, "lowest_mixture_of_other_formulas": [{"formula": "La2GeS5", "space_group": "P2_1/c", "share_of_atoms": 0.696, "formation_energy_eV_per_atom": -1.771, "structure_is_from": "the Materials Project"}, {"formula": "La2S3", "space_group": "Pnma", "share_of_atoms": 0.217, "formation_energy_eV_per_atom": -2.517, "structure_is_from": "the Materials Project"}, {"formula": "HgS", "space_group": "P3_221", "share_of_atoms": 0.087, "formation_energy_eV_per_atom": -0.24, "structure_is_from": "the Materials Project"}], "energy_above_that_mixture_meV_per_atom": -13}, "structure": {"cell": {"a": 10.427, "c": 5.861}, "sites": [["La", "3d", 0.1239, 0.3557, 0], ["La", "3d", 0.3584, 0.2332, 0.4949], ["Hg", "1a", 0, 0, 0.7372], ["Ge", "1b", "1/3", "2/3", 0.4169], ["Ge", "1c", "2/3", "1/3", 0.9091], ["S", "1b", "1/3", "2/3", 0.7887], ["S", "1c", "2/3", "1/3", 0.282], ["S", "3d", 0.0911, 0.2583, 0.5185], ["S", "3d", 0.1098, 0.5877, 0.2655], ["S", "3d", 0.256, 0.1678, 0.008], ["S", "3d", 0.5216, 0.1095, 0.7605]], "relaxed_in": "r²SCAN", "before_relaxation": {"source": "a guess, made by putting other elements into another crystal's structure, and relaxing or resizing it with learned potentials", "space_group": "P3", "cell": {"a": 10.45, "c": 5.848}, "sites": [["La", "3d", 0.1217, 0.3559, 0], ["La", "3d", 0.3568, 0.2336, 0.4934], ["Hg", "1a", 0, 0, 0.752], ["Ge", "1b", "1/3", "2/3", 0.4155], ["Ge", "1c", "2/3", "1/3", 0.9075], ["S", "1b", "1/3", "2/3", 0.7881], ["S", "1c", "2/3", "1/3", 0.2809], ["S", "3d", 0.0897, 0.2578, 0.5173], ["S", "3d", 0.1106, 0.5892, 0.2632], ["S", "3d", 0.2564, 0.1697, 0.0051], ["S", "3d", 0.5212, 0.1103, 0.7569]]}}, "notes_on_the_results": {"notes": ["Through its 8 S, each La shares faces with 2 La and 1 Hg, edges with 4 La and 1 Ge, and corners with 6 La, 1 Hg and 2 Ge. Through its 6 S, Hg shares faces with 6 La, and corners with 6 La. Through its 4 S, each Ge shares edges with 3 La, and corners with 6 La.", "The formation energy is relative to double hcp La, solid Hg, diamond Ge and orthorhombic S₈.", "The relaxed crystal is itself among the listed phases, one built by analogy with a form of Sm₆MgGe₂S₁₄.", "No moments survive from a start with parallel spins.", "The band gap is indirect, from M to a point near k = (0.63, −0.32, 0.03). At their nearest, the two edges' k-points lie 0.19 Å⁻¹ apart. The least direct gap lies at M. Here k is in the reciprocal axes of the conventional cell."]}, "run_times": {"relaxation_and_ground_state": ["The learned potential PET-MAD, first guess at the structure, which DFT may not use (23 atoms): 8 s on 4 vCPUs (AMD EPYC).", "r²SCAN single point, 2 runs (23 atoms): 26 s (16 k-points) and 86 s (24 k-points, spin-polarised) on 4 vCPUs (Intel Xeon).", "r²SCAN single point (23 atoms, 112 k-points): 24 s on 16 vCPUs (Intel Xeon).", "r²SCAN relaxation (23 atoms, 24 k-points, 7 steps): 28 s on 16 vCPUs (Intel Xeon).", "r²SCAN single point with band energies, 3 runs (23 atoms, 24 k-points): from 16 s (bands at 40 k-points) to 35 s (bands at 33 k-points) on 16 vCPUs, summing to 80 s.", "r²SCAN+SOC single point with band energies (23 atoms, 16 k-points, bands at 10 k-points): 46 s on 16 vCPUs (Intel Xeon).", "Together these used 55 vCPU-minutes."]}}